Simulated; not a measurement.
{"formula": "K3SeF", "space_group": "Pm-3m", "property": "effective masses", "method": {"name": "r²SCAN+rVV10 without spin–orbit coupling or phonons, as the bare bands' conductivity masses, averaged over each edge's carriers at 300 K", "program": "The DFT code and BoltzTraP2 26.3.1", "known_error": "In our tests against HSE06 with spin–orbit coupling, r²SCAN's mean masses were 8% off for the electrons of 12 semiconductors and 13% off for the holes of nine, which were mostly too light."}, "notes": ["The distance to the next band is the least at one k-point, among the states within 0.1 eV of the edge.", "Spin–orbit coupling splits a degenerate valence top, and in our tests on nine cubic crystals made the holes' density-of-states mass 1.8 times lighter.", "The remaining notes are on the crystal's structure and ground state.", "The gap in r²SCAN+rVV10 is typically 20 to 30% too narrow, by our tests."], "structure": {"cell": {"a": 5.055}, "sites": [["K", "3c", 0, 0.5, 0.5], ["Se", "1a", 0, 0, 0], ["F", "1b", 0.5, 0.5, 0.5]], "relaxed_in": "r²SCAN+rVV10", "starting_structure": "a calculated one from the Alexandria database"}, "values": {"electron_mass_mₑ": 0.32, "electron_density_of_states_mass_mₑ": 0.32, "effective_density_of_conduction_states_at_300_K_per_cm3": 4.5e+18, "conduction_bottom_at": "Γ", "distance_to_the_next_conduction_band_eV": 1.16, "hole_mass_mₑ": 1.7, "hole_density_of_states_mass_mₑ": 4.1, "effective_density_of_valence_states_at_300_K_per_cm3": 2.1e+20, "valence_top_at": "Γ", "distance_to_the_next_valence_band_eV": 0.0}, "ground_state": {"method": "r²SCAN+rVV10", "program": "dft", "energy_above_hull_meV_per_atom": 0, "magnetic_order": "none"}, "notes_on_the_results": {"notes": ["Three bands meet at the valence top, to within 5 meV."]}, "run_times": {"this_property": ["r²SCAN+rVV10 single point with band energies, 5 runs (5 atoms, 5×5×5 k-mesh): from 3 s (bands at 1 k-point) to 6 s (bands at 126 k-points) on 4 vCPUs (Intel Xeon), summing to 22 s.", "r²SCAN+rVV10 single point with band energies, 2 runs (5 atoms, 5×5×5 k-mesh, bands at 320 k-points): 5 s each on 16 vCPUs (AMD EPYC).", "BoltzTraP2, band interpolation and Boltzmann transport (5 atoms, 4 bands, 245 irreducible k-points): 16 s on 4 vCPUs (AMD EPYC).", "Together these used 5.2 vCPU-minutes."]}}